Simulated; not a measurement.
{"formula": "Hf3Ni2RhAl3", "space_group": "P-62m", "property": "orbital make-up of the electronic states", "method": {"name": "r²SCAN, with Löwdin's projections of the states", "program": "our DFT code", "known_error": "In our tests on 61 crystals, our DFT code and VASP agreed within 0.05 eV on a centre and 1 point on a share nine times in ten, but another choice of orbitals often changes a share by 10 to 60% of itself, and typically moves a centre by 0.1 eV, or by 0.3 for an early metal's d and 0.7 for a metal's p."}, "notes": ["Our DFT code projects the states on free atoms' orbitals, made orthogonal by Löwdin's method, and our own script averages over energy, so counts and shares are approximate.", "A shell's centre is the mean energy of the middle 80% of its filled states, over all its element's atoms, and its marks are the means around their 10% and 90% points. Its count includes its share of the bonds, so a formally empty shell has one too.", "Energies are from the Fermi level, and states are counted down to −12 eV, or −17 for Hf 5d and Al 3p. A shell may have gaps between its marks, so its centre is a mean and needn't be a level. Weight in a distant band can pull a mark far out, and the centre too.", "Densities of states are of both spins, and are converged to about 5%, except beside narrow peaks and in dips. Those at the Fermi level are averaged over about 0.1 eV, so beside a steep edge they take in its tail.", "The rest of the states lies in shells that aren't named, such as most elements' outer s, or in no orbital, as between the atoms. Most metals' empty p shells aren't projected on, so their neighbours' counts and shares take in part of that weight.", "These states are calculated without spin–orbit coupling, which would split Hf 5d."], "structure": {"cell": {"a": 6.824, "c": 3.565}, "sites": [["Hf", "3f", 0.4136, 0, 0], ["Ni", "2d", "1/3", "2/3", 0.5], ["Rh", "1a", 0, 0, 0], ["Al", "3g", 0.742, 0, 0.5]], "relaxed_in": "r²SCAN", "starting_structure": "a calculated one from the Open Quantum Materials Database"}, "values": {"filled_shells": {"Hf 5d": {"electrons_per_atom": 3.0, "centre_eV": -2.47, "lower_mark_eV": -5.3, "upper_mark_eV": -0.4}, "Ni 3d": {"electrons_per_atom": 8.8, "centre_eV": -2.41, "lower_mark_eV": -3.3, "upper_mark_eV": -1.3}, "Rh 4d": {"electrons_per_atom": 8.5, "centre_eV": -3.19, "lower_mark_eV": -5.0, "upper_mark_eV": -1.4}, "Al 3p": {"electrons_per_atom": 2.4, "centre_eV": -3.12, "lower_mark_eV": -6.4, "upper_mark_eV": -0.5}}, "states_at_the_fermi_level_per_eV_per_atom": 0.49, "mean_states_per_eV_per_atom_in_ranges_from_the_fermi_level": {"−1.5 to 0 eV": 0.68, "−0.3 to 0 eV": 0.52, "0 to 0.3 eV": 0.53, "0 to 1.5 eV": 0.56}, "shares_at_the_fermi_level_percent": {"Hf 5d": 44, "Al 3p": 22, "Ni 3d": 17, "Rh 4d": 7, "the rest": 11}, "states_at_the_fermi_level_per_eV_per_atom_of_its_element": {"Hf 5d": 0.64, "Ni 3d": 0.37, "Rh 4d": 0.3, "Al 3p": 0.31}}, "ground_state": {"method": "r²SCAN", "program": "our DFT code", "energy_above_hull_meV_per_atom": 27, "magnetic_order": "none"}, "notes_on_the_results": {"notes": ["Within 1.5 eV of the Fermi level the density of states, per eV and atom and averaged over about 0.1 eV, is highest (1.21) at +1.40 eV. Within 1.5 eV of the Fermi level it is lowest (0.35) at +1.10 eV."]}, "run_times": {"this_property": ["Our DFT code, r²SCAN single point with density of states (9 atoms, 360 k-points, 2,178-point k-mesh for the density of states): 88 s on 4 vCPUs (AMD EPYC)."]}}